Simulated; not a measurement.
{"formula": "Hg3S2F2", "space_group": "I2_13", "property": "lattice thermal conductivity", "of": {"temperature_K": 600}, "method": {"name": "the phonons' Boltzmann equation with three-phonon, four-phonon and isotope scattering, and wave-like tunnelling between branches, on forces from r²SCAN", "program": "The DFT code, phono3py 4.13 and FourPhonon 1.3, with our own scripts for the force constants", "known_error": "In our tests near 300 K, some in PBEsol, crystals that were too anharmonic for this method or had imaginary modes came out at 0.3 to 4 times the measured value."}, "notes": ["Wavevectors q are in the reciprocal axes of the conventional cell.", "The values leave out spin–orbit coupling.", "The remaining notes are on the crystal's structure and ground state.", "The gap in r²SCAN is typically 20 to 30% too narrow, by our tests."], "caution": "Some of these results are doubtful; see the notes after them.", "structure": {"cell": {"a": 8.183}, "sites": [["Hg", "12b", 0.3278, 0, 0.25], ["S", "8a", 0.2887, 0.2887, 0.2887], ["F", "8a", 0.033, 0.033, 0.033]], "relaxed_in": "r²SCAN", "starting_structure": "a measured one from the Crystallography Open Database"}, "values": {"conductivity_W_per_m_K": null}, "ground_state": {"method": "r²SCAN", "program": "dft", "energy_above_hull_meV_per_atom": 0, "magnetic_order": "none"}, "notes_on_the_results": {"notes": ["The conductivity isn't settled, since in displacements as large as thermal motion's at 600 K the cubic forces are 35.9% of the harmonic ones, and we trust force constants of the lattice at rest only up to 30%. The fitted force constants give no imaginary phonon.", "Its phonons' widths are on average 75.9% of their frequencies, counting none as over 100%, where we trust this perturbation theory only up to 8%. Without four-phonon scattering, whose calculated rates are unsure once they are so high, the mean width would be 49.1%. The solution itself came to 0.27 W/(m K), as a mean over directions. That and the figures below may be far off, and count as no values. In our tests, crystals that were too anharmonic mostly came out at 0.4 to 0.9 times their measured conductivities, but CuI at 4 times. The force constants were fitted to the forces in 86 randomly displaced supercells, with Born charges found by perturbation theory with r²SCAN.", "The heat capacity is 2.08 MJ/(m³ K). In displacements as large as classical thermal motion's, the cubic forces are 36% of the harmonic ones. The strongest bonds set that figure, which says little of a loosely held atom. Over all the modes, most of which carry little heat, the phonons' widths are on average 75.9% of their frequencies, and would be 49.1% without four-phonon scattering. Four-phonon collisions make 65% of the scattering of those that carry the heat.", "Half of the heat is carried by phonons below 41 cm⁻¹, and nine tenths below 316, in a spectrum that reaches 337 and whose widest gap runs from 205 to 275. Half is carried by free paths of over 0.10 nm, in modes that hold 3.7% of the heat capacity. Half is carried by phonons that are faster than 0.91 km/s, and half by those that live longer than 0.14 ps. These medians follow whichever modes still carry the heat, so more scattering can raise them.", "By frequency, in steps of 50 cm⁻¹ from zero, the shares of the heat are 53, 8, 2, 6, 0, 13 and 18%. By branch, counted from the lowest at each wavevector, the first 6 carry 4, 30, 5, 1, 2 and 9%, and the other 36 together 50%.", "These are the 8 modes with the largest shares of the heat on this mesh of 729 wavevectors, each with its number of equivalent wavevectors, its frequency, speed and lifetime, and their joint share: branch 2 at q = (1/9, 1/9, 0), ×12, 11 cm⁻¹, 1.6 km/s, 3.1 ps, 17.2%; branch 2 at q = (2/9, 1/9, 1/9), ×24, 15 cm⁻¹, 1.4 km/s, 0.80 ps, 4.6%; branch 2 at q = (2/9, 0, 0), ×6, 8 cm⁻¹, 1.1 km/s, 3.3 ps, 3.3%; branch 3 at q = (1/9, 1/9, 0), ×12, 15 cm⁻¹, 2.2 km/s, 0.31 ps, 3.3%; branch 6 at q = (2/9, 1/9, 1/9), ×24, 27 cm⁻¹, 2.1 km/s, 0.20 ps, 2.7%; branch 2 at q = (1/3, 1/9, 0), ×12, 15 cm⁻¹, 1.6 km/s, 0.51 ps, 1.8%; branch 1 at q = (1/9, 1/9, 0), ×12, 6 cm⁻¹, 0.91 km/s, 0.84 ps, 1.5%; branch 6 at q = (2/9, 0, 0), ×6, 25 cm⁻¹, 2.4 km/s, 0.27 ps, 1.4%. The modes nearest Γ also stand for the longer waves that the mesh misses, so their shares, and those of the lowest frequencies, depend on the mesh. The four-phonon rates are sampled at random, so the lifetime and share of a mode that is scattered mostly that way can be far off.", "It would be 24% higher without four-phonon scattering, the same with one isotope of each element, and the same by relaxation times, which treat every collision as resisting the flow. Tunnelling between modes gives 92% of it, or 0.25 W/(m K), which is left out of the shares of the heat above. In grains of 100 nm, whose walls scatter every phonon, it is 0.27 W/(m K), or 100% as much. That includes 0.25 W/(m K) of tunnelling, which was calculated again with the walls' scattering added to the modes' widths. Of the heat in those grains, tunnelling aside, half is carried below 43 cm⁻¹ and nine tenths below 316, and the lowest three branches carry 37%. Tunnelling isn't calculated again for the mean values without four-phonon scattering and with one isotope of each element, but is held at 0.25 W/(m K).", "By the fitted force constants, the lowest optical mode at Γ is 21 cm⁻¹, with 98% of its kinetic energy on Hg; and the lowest mode of the waves that double the cell, at N, is 16 cm⁻¹, moving the atoms mostly across the wavevector, with 97% of its kinetic energy on Hg. Under 40 cm⁻¹ the fit can be off by tens of cm⁻¹, and can hide a weak instability. A mode can be low because its atoms are heavy, so these shares needn't show which atom is held most loosely.", "At 600 K its phonons are strongly damped. Heat then also shifts their frequencies, which is left out, and can change the value by a third or more.", "A separate calculation of its harmonic spectrum, by frozen waves, found no imaginary mode at its own wavevectors."]}, "run_times": {"this_property": ["Drawing of randomly displaced supercells: 2 s on 4 vCPUs (AMD EPYC).", "r²SCAN single point, 58 runs: from 8 s (42 atoms, 2×2×2 k-mesh) to 23 s (70 atoms, 9 k-points) on 16 vCPUs (AMD EPYC), summing to 12 min.", "r²SCAN single point, 32 runs: from 17 s (56 atoms, 2 k-points) to 38 s (56 atoms, 4 k-points) on 4 vCPUs (AMD EPYC), summing to 14 min.", "r²SCAN DFPT permittivity and Born charges with their ground state (14 atoms, 4×4×4 k-mesh, further k-points of its own for the field's response): 18 s on 16 vCPUs (AMD EPYC).", "phono3py and FourPhonon, phonon Boltzmann transport with three-phonon scattering and randomly sampled four-phonon processes, after a fit of force constants to given forces (14 atoms, 729 three-phonon q-points): 2.8 min on 16 vCPUs (AMD EPYC).", "Together these used 5.0 vCPU-hours."]}}